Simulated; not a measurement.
{"subject": "A step of wet etching: the Si–O bond of Si(CH₃)₂(OH)–OSi(OH)₃, attacked in water by two HF, with 3 further water molecules", "context": "The cluster is a free molecule that stands for one site of a low-k organosilicate, with no lattice to hold it. The etchant is met in concentrated HF. Clusters and etchants are crossed systematically, so this needn't be a workable etch, and one step's rate isn't a film's etch rate.", "cluster_smiles": "C[Si:1](C)(O)[O:2][Si](O)(O)O", "etchant_smiles": "[FH:3].F", "numbered_atoms": "1 is the centre, 2 leaves it, and 3 or an atom like it attacks. Protons on N, O, S and halogens are free to move, so the names are of the starting forms.", "total_charge": 0, "method": {"search": "A learned potential (OrbMol-v2), with a correction for the solvent that we fitted to DFT, searched at random for the complexes, intermediates and saddles, with protons passing directly or by way of the other molecules. It kept only paths on which the named etchant breaks the named bond, though a water may bind the centre too, and which leave the cluster's other bonds whole. So an attack by another of the molecules, on another bond or on a capping group may be faster. Most of that search ran on a quicker network that we taught to copy the potential, which then refined the lowest. All structures are closed shells, so no path by way of radicals, or of the solid's own electrons and holes, was searched.", "structures_and_vibrations": "B3LYP-D4 in PySCF, in a C-PCM continuum of water with SMD's radii (but at least 2 Å for metals), then converged the lowest candidates, followed each saddle downhill to both its ends by relaxations in short steps, and gave the vibrations, by differences of its forces. Its basis is def2-SVP on H to F, and def2-TZVP on heavier atoms without the main groups' f functions, with diffuse functions on N, chalcogens and halogens. Every structure, vibration and energy here is from DFT or beyond. ", "energies": "Final energies are single points by PySCF, in the def2-TZVPD basis with density fitting, in SMD's continuum of water at 25 °C, with SMD18's radii for Br and I and at least 2 Å for each metal. Elements past Kr have def2's scalar-relativistic core potentials, and there is no other relativity, no spin–orbit coupling and no counterpoise correction. The second continuum is C-PCM, with 1.2 times the van der Waals radii (1.32 Å for H, and at least 2.4 Å for metals) and no surface tensions. The values in a vacuum are on the same structures. There most ions with two or more negative charges don't bind their last electrons, which only the basis holds in. CCSD(T) is a composite estimate of its basis limit in a vacuum, with ωB97M-V's solvation energy added: Hartree–Fock in quadruple zeta, MP2's correlation extrapolated from triple and quadruple zeta (both by PySCF), and Psi4's DLPNO-CCSD(T) less its local MP2 in triple zeta, with its normal cut-offs, but for a tight one on pairs and looser ones on triples. The bases are jun-cc-pV(n+d)Z for H, B to F and Al to Cl, cc-pwCVnZ for the d block, and aug-cc-pwCVnZ less its highest diffuse shell for the heavier p block, with core potentials from Cu on. The d block's outer cores and the heavier p block's d shells are correlated, and other cores are frozen. On 14 small reactions of ours, the local approximation was 0.014 eV (0.6% of their mean size) from canonical CCSD(T) on average, and at most 0.04 eV (3%), and bound every complex a little too weakly.", "charges_and_bond_orders": "Charges, Wiberg's bond orders (both in intrinsic atomic orbitals) and frontier levels are ωB97M-V's in SMD. Atoms are numbered by their lines in that point's own structure, and angles are in degrees.", "free_energies": "A free energy adds to each method's energy the zero-point and thermal terms of a rigid rotor and harmonic oscillator, with Grimme's free-rotor entropy for soft modes, at 1 mol/L. Each state is the lowest arrangement that was found for it, with no symmetry number or entropy of conformers, so values are for one bond. Changes of conformer and of hydrogen bonds, the moves of protons away from an intermediate's centre or within the reactants' and products' complexes, and a metal's uptake of water are all taken to be fast.", "barriers_and_rates": "The barrier is the largest rise in free energy along the path, from the separate reactants, their complex, or any intermediate that is reached before that rise's top. B3LYP-D4, with estimated thermal terms, judges which minima off the path are so reached. But where such a minimum seemed deep enough to raise the barrier, and its way in lay within about 30 kJ/mol of that top, ωB97M-V at 25 °C settles it for all methods. Every method's barrier is along the path that is lowest by ωB97M-V, which needn't be its own lowest. Rates are Eyring's, with no tunnelling or recrossing. The continuum is that of pure water at 25 °C at every temperature, which is a rough stand-in for a hot or concentrated bath, and its own entropy is counted in the energy. Bringing molecules together costs a gas's entropy here, so a barrier from the separate reactants probably grows too fast with temperature, by roughly 15 kJ/mol in 100 K, and these rates give no reliable activation energy."}, "known_errors": "These calculations missed their check against measurements, in every method. On 31 measured rates of molecules in water, ωB97M-V's barriers are 13 kJ/mol (17%) off on average, which is over a hundredfold in rate. It orders 49 of 53 clearly different pairs of molecules' rates rightly, but its differences are about as far off as the measured ones are large. Against 19 etch rates of Si, Ge and their compounds, each taken as one site's barrier, it's 27 kJ/mol (30%) off, and orders only 16 of 21 clear pairs rightly, so it doesn't predict selectivities. Its 22 activation energies are 30 kJ/mol (51%) too low on average. No molecule tested an oxidation, fluoride's attack on Si, or any bond of Si or Ge but Si–O, and nothing tested HfO₂, ZrO₂, a low-k film or any III–V compound but AlN. For Si–O bonds, ωB97M-V's barriers are 13 kJ/mol (19%) too high on average for four methylsiloxanes with H₃O⁺ and OH⁻, but 30 (30%) too low against six etch rates of silica. In our own tests, three new searches in place of the one, with an earlier and less thorough way of following them up, moved 102 barriers by 4 kJ/mol (6%) on average, 13 of them by over 10, and by at most 26. Converging and vibrating the structures again in a triple-zeta basis on every atom moved 21 smaller cases' barriers by 1.2 kJ/mol (1.4%) on average, and by at most 4. The forces leave out the grid's response. Adding it, on a finer grid, moved 34 structures' free energies by 0.3 kJ/mol on average (0.4% of a typical barrier), and by at most 3.", "separate_reactants": {"about": "The zero of every level is the cluster alone at 1 mol/L, and the etchant together with its waters at 1 mol/L, each in the continuum. That leaves out the coming together of HF and HF from a dilute bath, whose free energy is +4 kJ/mol by ωB97M-V at 1 mol/L, from three waters round each.", "cluster": {"centre": "Si2", "centre's_charge": 1.74, "centre's_neighbours": [{"atoms": "Si2–O5", "group": "O(Si), which leaves", "length_ang": 1.662, "bond_order": 0.69, "charge": -1.02, "hydrogen_bonds_accepted": 0}, {"atoms": "Si2–C1", "group": "CH₃", "length_ang": 1.854, "bond_order": 0.81, "charge": -0.94, "angle_from_the_leaving_atom": 108}, {"atoms": "Si2–C3", "group": "CH₃", "length_ang": 1.847, "bond_order": 0.83, "charge": -0.92, "angle_from_the_leaving_atom": 108}, {"atoms": "Si2–O4", "group": "OH", "length_ang": 1.663, "bond_order": 0.75, "charge": -0.91, "hydrogen_bonds_accepted": 0, "angle_from_the_leaving_atom": 109}], "highest_filled_eV": -10.476, "lowest_empty_eV": 0.601}, "etchant_with_its_waters": {"molecules": "2 HF + 3 H₂O", "highest_filled_eV": -11.835}}, "mechanism": "associative: the centre takes a new group, and the bond breaks afterwards", "lowest_path_found": [{"point": "the reactants' complex", "molecules": "Si₂C₂H₁₀O₅ + HF₂⁻ + H₃O⁺ + 2 H₂O", "free_energy_at_25_C_kJ_per_mol": {"ωB97M-V": 15.9, "PBE0-D3(BJ)": 8.6, "r²SCAN-D4": 3.9, "LC-ωPBE-D3(BJ)": 17.9, "ωB97M-V in C-PCM": 19.3}, "energy_without_thermal_terms_by_ωB97M-V_kJ_per_mol": -60.3, "centre": "Si2", "centre's_charge": 1.73, "centre's_neighbours": [{"atoms": "Si2–O5", "group": "O(Si), which leaves", "length_ang": 1.657, "bond_order": 0.7, "charge": -1.01, "hydrogen_bonds_accepted": 0}, {"atoms": "Si2–C1", "group": "CH₃", "length_ang": 1.849, "bond_order": 0.83, "charge": -0.92, "angle_from_the_leaving_atom": 109}, {"atoms": "Si2–C3", "group": "CH₃", "length_ang": 1.851, "bond_order": 0.82, "charge": -0.93, "angle_from_the_leaving_atom": 107}, {"atoms": "Si2–O4", "group": "OH", "length_ang": 1.667, "bond_order": 0.73, "charge": -0.89, "hydrogen_bonds_accepted": 1, "angle_from_the_leaving_atom": 108}]}, {"point": "saddle 1", "what": "Between the two ends of its descents, Si2–F10 forms.", "unstable_mode_per_cm": "86i", "that_mode_mostly_changes": ["Si2–F10"], "free_energy_at_25_C_kJ_per_mol": {"ωB97M-V": 66.6, "PBE0-D3(BJ)": 68.4, "r²SCAN-D4": 63.6, "LC-ωPBE-D3(BJ)": 70.7, "ωB97M-V in C-PCM": 68.3}, "energy_without_thermal_terms_by_ωB97M-V_kJ_per_mol": 0.7, "centre": "Si2", "centre's_charge": 1.7, "centre's_neighbours": [{"atoms": "Si2–O5", "group": "O(Si), which leaves", "length_ang": 1.639, "bond_order": 0.73, "charge": -1.0, "hydrogen_bonds_accepted": 0}, {"atoms": "Si2–C1", "group": "CH₃", "length_ang": 1.849, "bond_order": 0.85, "charge": -0.9, "angle_from_the_leaving_atom": 116}, {"atoms": "Si2–C3", "group": "CH₃", "length_ang": 1.844, "bond_order": 0.86, "charge": -0.9, "angle_from_the_leaving_atom": 114}, {"atoms": "Si2–O4", "group": "OH₂", "length_ang": 1.806, "bond_order": 0.51, "charge": -0.72, "hydrogen_bonds_accepted": 0, "angle_from_the_leaving_atom": 98}, {"atoms": "Si2–F10", "group": "F", "length_ang": 2.475, "bond_order": 0.12, "charge": -0.62, "hydrogen_bonds_accepted": 2, "angle_from_the_leaving_atom": 79}]}, {"point": "intermediate 1", "what": "an adduct", "molecules": "Si₂C₂H₁₁O₅F + HF + 3 H₂O", "free_energy_at_25_C_kJ_per_mol": {"ωB97M-V": 37.7, "PBE0-D3(BJ)": 47.7, "r²SCAN-D4": 44.8, "LC-ωPBE-D3(BJ)": 48.3, "ωB97M-V in C-PCM": 38.4}, "energy_without_thermal_terms_by_ωB97M-V_kJ_per_mol": -30.1, "centre": "Si2", "centre's_charge": 1.7, "centre's_neighbours": [{"atoms": "Si2–O5", "group": "O(Si), which leaves", "length_ang": 1.653, "bond_order": 0.72, "charge": -1.0, "hydrogen_bonds_accepted": 0}, {"atoms": "Si2–C1", "group": "CH₃", "length_ang": 1.859, "bond_order": 0.84, "charge": -0.9, "angle_from_the_leaving_atom": 116}, {"atoms": "Si2–C3", "group": "CH₃", "length_ang": 1.862, "bond_order": 0.83, "charge": -0.91, "angle_from_the_leaving_atom": 119}, {"atoms": "Si2–O4", "group": "OH₂", "length_ang": 2.083, "bond_order": 0.31, "charge": -0.73, "hydrogen_bonds_accepted": 0, "angle_from_the_leaving_atom": 88}, {"atoms": "Si2–F10", "group": "F", "length_ang": 1.806, "bond_order": 0.41, "charge": -0.57, "hydrogen_bonds_accepted": 2, "angle_from_the_leaving_atom": 91}], "imaginary_modes_counted_as_real_per_cm": ["14i"]}, {"point": "saddle 2", "what": "Between the two ends of its descents, Si2–O5 breaks, H21 moves from O4 to F11 and H27 moves from O14 to O5.", "unstable_mode_per_cm": "570i", "that_mode_mostly_changes": ["O5–H27", "O14–H27"], "free_energy_at_25_C_kJ_per_mol": {"ωB97M-V": 63.3, "PBE0-D3(BJ)": 66.6, "r²SCAN-D4": 55.9, "LC-ωPBE-D3(BJ)": 68.5, "ωB97M-V in C-PCM": 69.7}, "energy_without_thermal_terms_by_ωB97M-V_kJ_per_mol": -3.0, "centre": "Si2", "centre's_charge": 1.72, "centre's_neighbours": [{"atoms": "Si2–O5", "group": "O(Si), which leaves", "length_ang": 1.968, "bond_order": 0.36, "charge": -0.94, "hydrogen_bonds_accepted": 1}, {"atoms": "Si2–C1", "group": "CH₃", "length_ang": 1.868, "bond_order": 0.81, "charge": -0.92, "angle_from_the_leaving_atom": 92}, {"atoms": "Si2–C3", "group": "CH₃", "length_ang": 1.869, "bond_order": 0.81, "charge": -0.91, "angle_from_the_leaving_atom": 90}, {"atoms": "Si2–O4", "group": "OH", "length_ang": 1.737, "bond_order": 0.62, "charge": -0.78, "hydrogen_bonds_accepted": 1, "angle_from_the_leaving_atom": 83}, {"atoms": "Si2–F10", "group": "F", "length_ang": 1.738, "bond_order": 0.48, "charge": -0.66, "hydrogen_bonds_accepted": 0, "angle_from_the_leaving_atom": 169}], "other_changing_bonds": [{"atoms": "O4–H21", "length_ang": 1.291, "bond_order": 0.34}, {"atoms": "O5–H27", "length_ang": 1.236, "bond_order": 0.39}, {"atoms": "F11–H21", "length_ang": 1.073, "bond_order": 0.48}, {"atoms": "O14–H27", "length_ang": 1.186, "bond_order": 0.44}]}, {"point": "the products' complex", "molecules": "SiC₂H₇OF + SiH₄O₄ + F⁻ + H₃O⁺ + 2 H₂O", "free_energy_at_25_C_kJ_per_mol": {"ωB97M-V": 14.7, "PBE0-D3(BJ)": 10.5, "r²SCAN-D4": 3.7, "LC-ωPBE-D3(BJ)": 18.4, "ωB97M-V in C-PCM": 19.4}, "energy_without_thermal_terms_by_ωB97M-V_kJ_per_mol": -55.8, "centre": "Si2", "centre's_charge": 1.79, "centre's_neighbours": [{"atoms": "Si2–O5", "group": "OH(Si), which leaves", "length_ang": 4.198, "bond_order": 0, "charge": -0.94, "hydrogen_bonds_accepted": 0}, {"atoms": "Si2–C1", "group": "CH₃", "length_ang": 1.845, "bond_order": 0.83, "charge": -0.94}, {"atoms": "Si2–C3", "group": "CH₃", "length_ang": 1.843, "bond_order": 0.83, "charge": -0.94}, {"atoms": "Si2–O4", "group": "OH", "length_ang": 1.656, "bond_order": 0.74, "charge": -0.87, "hydrogen_bonds_accepted": 1}, {"atoms": "Si2–F10", "group": "F", "length_ang": 1.638, "bond_order": 0.61, "charge": -0.6, "hydrogen_bonds_accepted": 0}]}], "barrier": {"at_25_C_kJ_per_mol": {"ωB97M-V": 66.6, "PBE0-D3(BJ)": 68.4, "r²SCAN-D4": 63.6, "LC-ωPBE-D3(BJ)": 70.7, "ωB97M-V in C-PCM": 69.7}, "range_over_the_methods_kJ_per_mol": 7.1, "that_range_as_percent_of_ωB97M-V's_barrier": 11, "by_ωB97M-V_it_runs": "from the separate reactants to saddle 1", "its_parts_by_ωB97M-V_kJ_per_mol": {"energy_in_a_vacuum": 28.6, "the_continuum": -27.9, "zero_point_energy": 11.5, "thermal_enthalpy": -0.5, "minus_T_times_entropy": 54.9}, "the_same_rise_by_the_structures'_B3LYP-D4_kJ_per_mol": 55.4}, "rates": [{"celsius": 25, "barrier_by_ωB97M-V_kJ_per_mol": 66.6, "log10_of_the_rate_per_second_with_1_mol_per_L_of_etchant_with_its_parts_together": {"ωB97M-V": 1.1, "PBE0-D3(BJ)": 0.8, "r²SCAN-D4": 1.6, "LC-ωPBE-D3(BJ)": 0.4, "ωB97M-V in C-PCM": 0.6}}, {"celsius": 80, "barrier_by_ωB97M-V_kJ_per_mol": 77.4, "log10_of_the_rate_per_second_with_1_mol_per_L_of_etchant_with_its_parts_together": {"ωB97M-V": 1.4, "PBE0-D3(BJ)": 1.2, "r²SCAN-D4": 1.9, "LC-ωPBE-D3(BJ)": 0.8, "ωB97M-V in C-PCM": 0.9}}], "another_path": {"mechanism": "associative: the centre takes a new group, and the bond breaks afterwards", "points": ["the reactants' complex", {"point": "saddle 3", "what": "Between the two ends of its descents, Si2–F11 forms, H26 moves from F11 to O13 and H29 moves from O13 to F10.", "unstable_mode_per_cm": "102i", "that_mode_mostly_changes": ["F10–H29", "O13–H29", "F11–H26", "Si2–F11"], "free_energy_at_25_C_kJ_per_mol": {"ωB97M-V": 71.9, "PBE0-D3(BJ)": 70.7, "r²SCAN-D4": 62.3, "LC-ωPBE-D3(BJ)": 74.0, "ωB97M-V in C-PCM": 80.1}, "energy_without_thermal_terms_by_ωB97M-V_kJ_per_mol": 2.9, "centre": "Si2", "centre's_charge": 1.69, "centre's_neighbours": [{"atoms": "Si2–O5", "group": "O(Si), which leaves", "length_ang": 1.754, "bond_order": 0.55, "charge": -1.04, "hydrogen_bonds_accepted": 0}, {"atoms": "Si2–C1", "group": "CH₃", "length_ang": 1.869, "bond_order": 0.81, "charge": -0.9, "angle_from_the_leaving_atom": 97}, {"atoms": "Si2–C3", "group": "CH₃", "length_ang": 1.871, "bond_order": 0.81, "charge": -0.9, "angle_from_the_leaving_atom": 96}, {"atoms": "Si2–O4", "group": "OH", "length_ang": 1.733, "bond_order": 0.63, "charge": -0.83, "hydrogen_bonds_accepted": 2, "angle_from_the_leaving_atom": 90}, {"atoms": "Si2–F11", "group": "F", "length_ang": 1.983, "bond_order": 0.3, "charge": -0.65, "hydrogen_bonds_accepted": 1, "angle_from_the_leaving_atom": 171}], "other_changing_bonds": [{"atoms": "F10–H29", "length_ang": 1.158, "bond_order": 0.39}, {"atoms": "F11–H26", "length_ang": 1.471, "bond_order": 0.18}, {"atoms": "O13–H26", "length_ang": 1.024, "bond_order": 0.66}, {"atoms": "O13–H29", "length_ang": 1.192, "bond_order": 0.43}], "other_imaginary_modes_counted_as_real_per_cm": ["18i"]}, {"point": "intermediate 2", "what": "an adduct", "molecules": "Si₂C₂H₁₀O₅F⁻ + HF + H₃O⁺ + 2 H₂O", "free_energy_at_25_C_kJ_per_mol": {"ωB97M-V": 71.3, "PBE0-D3(BJ)": 71.1, "r²SCAN-D4": 63.1, "LC-ωPBE-D3(BJ)": 74.3, "ωB97M-V in C-PCM": 78.8}, "energy_without_thermal_terms_by_ωB97M-V_kJ_per_mol": 0.6, "centre": "Si2", "centre's_charge": 1.69, "centre's_neighbours": [{"atoms": "Si2–O5", "group": "O(Si), which leaves", "length_ang": 1.768, "bond_order": 0.54, "charge": -1.04, "hydrogen_bonds_accepted": 0}, {"atoms": "Si2–C1", "group": "CH₃", "length_ang": 1.871, "bond_order": 0.81, "charge": -0.9, "angle_from_the_leaving_atom": 96}, {"atoms": "Si2–C3", "group": "CH₃", "length_ang": 1.873, "bond_order": 0.81, "charge": -0.9, "angle_from_the_leaving_atom": 94}, {"atoms": "Si2–O4", "group": "OH", "length_ang": 1.739, "bond_order": 0.63, "charge": -0.82, "hydrogen_bonds_accepted": 2, "angle_from_the_leaving_atom": 89}, {"atoms": "Si2–F11", "group": "F", "length_ang": 1.925, "bond_order": 0.34, "charge": -0.64, "hydrogen_bonds_accepted": 1, "angle_from_the_leaving_atom": 171}]}, {"point": "saddle 4", "what": "Between the two ends of its descents, Si2–O5 breaks and H25 moves from O13 to O5.", "unstable_mode_per_cm": "545i", "that_mode_mostly_changes": ["O5–H25", "O13–H25"], "free_energy_at_25_C_kJ_per_mol": {"ωB97M-V": 63.4, "PBE0-D3(BJ)": 70.2, "r²SCAN-D4": 64.5, "LC-ωPBE-D3(BJ)": 68.6, "ωB97M-V in C-PCM": 69.6}, "energy_without_thermal_terms_by_ωB97M-V_kJ_per_mol": 8.4, "note": "By ωB97M-V, with the thermal terms, it lies under a neighbouring minimum, and so is no barrier from that side.", "centre": "Si2", "centre's_charge": 1.7, "centre's_neighbours": [{"atoms": "Si2–O5", "group": "O(Si), which leaves", "length_ang": 1.904, "bond_order": 0.4, "charge": -0.94, "hydrogen_bonds_accepted": 1}, {"atoms": "Si2–C1", "group": "CH₃", "length_ang": 1.87, "bond_order": 0.8, "charge": -0.91, "angle_from_the_leaving_atom": 94}, {"atoms": "Si2–C3", "group": "CH₃", "length_ang": 1.868, "bond_order": 0.81, "charge": -0.91, "angle_from_the_leaving_atom": 91}, {"atoms": "Si2–O4", "group": "OH", "length_ang": 1.69, "bond_order": 0.71, "charge": -0.88, "hydrogen_bonds_accepted": 0, "angle_from_the_leaving_atom": 85}, {"atoms": "Si2–F10", "group": "F", "length_ang": 1.852, "bond_order": 0.38, "charge": -0.6, "hydrogen_bonds_accepted": 1, "angle_from_the_leaving_atom": 172}], "other_changing_bonds": [{"atoms": "O5–H25", "length_ang": 1.234, "bond_order": 0.39}, {"atoms": "O13–H25", "length_ang": 1.184, "bond_order": 0.44}]}, "the products' complex"], "barrier_at_25_C_kJ_per_mol": {"ωB97M-V": 71.9, "PBE0-D3(BJ)": 71.1, "r²SCAN-D4": 64.5, "LC-ωPBE-D3(BJ)": 74.3, "ωB97M-V in C-PCM": 80.1}}, "net_reaction": {"about": "That bond's reaction with the neutral reagent, between separate molecules in the continuum with no explicit water, each at 1 mol/L but for water, which is pure. Against eight measured equilibria, ωB97M-V's net reactions are 28 kJ/mol (109%) too favourable for the four in which HF replaces a borate's OH, and 6 (47%) off on average for the rest. Against the NBS tables (Wagman et al., J. Phys. Chem. Ref. Data 11, Suppl. 2, 1982), ωB97M-V in SMD hydrates a lone HF 14 kJ/mol (43%) too weakly, and a water 4 kJ/mol (16%) too strongly, which by itself makes the side with HF too high.", "smiles": "C[Si](C)(O)O[Si](O)(O)O + F >> C[Si](C)(O)F + O[Si](O)(O)O", "free_energy_at_25_C_kJ_per_mol": {"ωB97M-V": -39.1, "PBE0-D3(BJ)": -37.1, "r²SCAN-D4": -41.9, "LC-ωPBE-D3(BJ)": -35.7, "CCSD(T)": -37.4, "ωB97M-V in C-PCM": -36.4}, "energy_without_thermal_terms_by_ωB97M-V_kJ_per_mol": -28.6}, "other_saddles_or_held_points": {"about": "These are the structures' own B3LYP-D4 energies, with no thermal terms, above the reactants' complex. None is on the paths above.", "list": [{"between": ["the products' complex", "an adduct"], "is_a_saddle": true, "energy_kJ_per_mol": 79.2, "changing_bonds_ang": ["Si–O 2.20"]}, {"between": ["the reactants' complex", "the products' complex"], "is_a_saddle": true, "energy_kJ_per_mol": 97.2, "changing_bonds_ang": ["Si–O 1.91", "Si–F 1.87", "O–H 1.25", "O–H 1.55", "O–H 1.17", "O–H 1.02"]}]}, "starts_in_the_search": 9277, "series": ["Si–OSi(OH)₃, with OH or CH₃ on the centre, in which what changes is the number of CH₃ groups on the centre", "Si(CH₃)₂(OH)–OSi(OH)₃ with each etchant"], "structures_ang": {"the separate cluster": ["C -1.664 -0.910 -0.909", "Si -0.619 0.606 -0.690", "C -1.565 2.160 -0.373", "O 0.305 0.890 -2.043", "O 0.395 0.354 0.603", "Si 1.507 -0.629 1.241", "O 2.717 0.199 1.962", "O 0.925 -1.511 2.490", "O 2.026 -1.560 -0.007", "H -2.238 -1.118 0.008", "H -1.037 -1.790 -1.127", "H -2.376 -0.781 -1.740", "H -0.884 3.019 -0.255", "H -2.253 2.375 -1.207", "H -2.163 2.066 0.548", "H 0.799 0.147 -2.421", "H 3.251 0.804 1.426", "H 0.165 -2.091 2.334", "H 2.707 -2.229 0.160"], "the reactants' complex": ["C 1.749 -2.851 0.551", "Si 1.360 -1.383 -0.505", "C 2.434 -1.192 -2.000", "O -0.240 -1.539 -0.944", "O 1.516 -0.003 0.398", "Si 0.911 1.100 1.416", "O 2.065 1.711 2.401", "O 0.358 2.383 0.554", "O -0.262 0.483 2.367", "F -1.314 0.475 -2.336", "F 0.289 2.148 -2.106", "O -2.989 0.797 -0.495", "O -2.053 -1.097 1.000", "O -2.313 2.965 0.651", "H 1.656 -3.786 -0.025", "H 2.779 -2.786 0.938", "H 1.062 -2.904 1.411", "H 3.487 -1.050 -1.705", "H 2.124 -0.317 -2.594", "H 2.374 -2.086 -2.642", "H -0.619 -0.850 -1.544", "H 2.419 1.143 3.102", "H 0.416 2.338 -0.430", "H -0.951 -0.096 1.963", "H -1.335 2.845 0.727", "H -0.424 1.407 -2.235", "H -2.742 0.044 0.141", "H -2.347 0.700 -1.284", "H -2.581 -1.830 1.355", "H -1.434 -1.477 0.324", "H -2.755 1.686 -0.015", "H -2.641 3.023 1.563"], "saddle 1": ["C 1.564 0.742 -1.615", "Si 0.790 0.696 0.064", "C 1.655 1.291 1.580", "O -0.376 2.063 -0.115", "O -0.296 -0.502 0.333", "Si -1.690 -1.265 0.062", "O -1.495 -2.862 0.233", "O -2.746 -0.610 1.140", "O -2.305 -0.916 -1.428", "F 2.290 -1.264 0.256", "F 4.596 -0.940 0.253", "O -1.891 1.775 -2.171", "O -2.159 2.061 1.739", "O 1.023 -3.495 0.721", "H 2.660 0.702 -1.537", "H 1.235 -0.126 -2.206", "H 1.285 1.660 -2.155", "H 2.339 0.539 1.992", "H 0.913 1.559 2.349", "H 2.230 2.200 1.337", "H -1.049 2.152 0.655", "H -0.557 -3.174 0.418", "H -3.680 -0.867 1.117", "H -2.062 -1.494 -2.168", "H -2.127 0.826 -2.065", "H -2.465 1.127 1.670", "H 1.532 -2.659 0.530", "H -1.436 1.835 -3.026", "H -1.805 2.152 2.638", "H 3.576 -1.081 0.255", "H 1.386 -4.162 0.119", "H -0.940 2.040 -0.973"], "intermediate 1": ["C 1.859 0.898 -1.742", "Si 1.024 0.351 -0.173", "C 1.370 1.070 1.509", "O -0.318 1.909 -0.505", "O -0.245 -0.693 -0.349", "Si -1.617 -1.338 0.202", "O -1.462 -2.945 0.406", "O -2.090 -0.692 1.625", "O -2.728 -1.029 -0.981", "F 2.147 -1.032 0.122", "F 4.602 -1.009 0.414", "O -2.074 1.255 -2.443", "O -2.027 2.054 1.639", "O 1.143 -3.538 0.806", "H 2.286 1.904 -1.604", "H 2.666 0.215 -2.043", "H 1.128 0.962 -2.563", "H 2.459 1.110 1.675", "H 0.949 0.403 2.280", "H 0.958 2.076 1.658", "H -0.923 2.065 0.261", "H -0.534 -3.266 0.565", "H -2.140 0.292 1.685", "H -3.660 -1.238 -0.822", "H -2.383 0.412 -2.040", "H -1.645 2.441 2.444", "H 1.501 -4.195 0.189", "H -1.659 0.998 -3.280", "H -2.867 2.521 1.504", "H 3.644 -0.998 0.295", "H 1.560 -2.691 0.542", "H -0.923 1.728 -1.277"], "saddle 2": ["C -1.469 2.546 -0.814", "Si -0.004 2.052 0.234", "C 1.740 2.104 -0.436", "O -0.299 1.363 1.801", "O -0.152 0.175 -0.338", "Si -1.321 -0.775 -0.983", "O -2.671 -0.753 -0.057", "O -0.772 -2.306 -1.087", "O -1.756 -0.331 -2.499", "F 0.148 3.586 1.037", "F -1.543 -0.544 2.437", "O 0.539 -2.324 2.529", "O 1.926 -2.770 -1.527", "O 1.733 -1.057 0.554", "H -1.700 3.614 -0.696", "H -2.373 1.974 -0.552", "H -1.250 2.363 -1.878", "H 1.892 1.427 -1.288", "H 1.991 3.130 -0.745", "H 2.453 1.818 0.355", "H -0.976 0.318 2.144", "H -2.498 -0.751 0.906", "H 0.160 -2.493 -1.339", "H -2.210 0.514 -2.632", "H -0.287 -1.796 2.562", "H 2.348 -2.458 -2.344", "H 0.820 -0.445 0.110", "H 0.260 -3.218 2.276", "H 2.238 -3.681 -1.406", "H 1.350 -1.596 1.315", "H 1.983 -1.708 -0.152", "H -0.298 2.024 2.512"], "the products' complex": ["C -3.114 0.868 0.359", "Si -2.760 -0.588 -0.717", "C -3.079 -2.250 0.012", "O -1.201 -0.572 -1.274", "O 0.368 1.302 1.349", "Si 1.118 1.985 0.085", "O 2.615 1.362 -0.135", "O 1.147 3.613 0.241", "O 0.210 1.703 -1.262", "F -3.711 -0.443 -2.043", "F 1.062 -1.147 1.875", "O 0.788 -2.004 -0.354", "O 2.761 -0.950 -1.662", "O 3.530 -0.179 1.814", "H -2.859 1.810 -0.154", "H -2.521 0.809 1.285", "H -4.182 0.898 0.631", "H -4.133 -2.348 0.316", "H -2.447 -2.401 0.902", "H -2.850 -3.048 -0.713", "H -0.730 0.298 -1.362", "H 3.037 0.867 0.630", "H 1.730 4.011 0.905", "H 0.457 2.107 -2.107", "H -0.024 -1.529 -0.717", "H 2.552 -0.820 -2.600", "H 0.914 -1.655 0.653", "H 1.574 -1.642 -0.896", "H 2.765 -0.049 -1.264", "H 0.580 0.357 1.587", "H 3.747 0.258 2.652", "H 2.659 -0.625 1.966"], "saddle 3": ["C 2.356 1.076 -1.590", "Si 0.729 0.617 -0.793", "C -0.619 1.876 -0.478", "O 0.324 -1.066 -0.722", "O 1.296 0.556 0.866", "Si 1.929 -0.461 1.921", "O 0.944 -0.423 3.250", "O 2.031 -1.974 1.280", "O 3.410 -0.053 2.502", "F -3.527 -0.714 -1.039", "F -0.013 0.413 -2.621", "O -1.831 -1.595 0.590", "O -2.483 0.229 -2.919", "O -1.729 -0.235 2.736", "H 2.934 0.156 -1.786", "H 2.956 1.701 -0.912", "H 2.230 1.602 -2.547", "H -0.866 2.468 -1.371", "H -0.331 2.557 0.336", "H -1.537 1.354 -0.160", "H 0.118 -1.423 -1.601", "H 1.188 -0.936 4.036", "H 1.466 -2.050 0.483", "H 4.172 -0.143 1.911", "H -0.948 -1.421 0.105", "H -1.468 0.294 -2.802", "H -1.821 -1.022 1.455", "H -2.556 -1.239 -0.030", "H -3.003 -0.260 -1.966", "H -2.645 -0.328 -3.698", "H -0.773 -0.254 2.993", "H -1.933 0.699 2.573"], "intermediate 2": ["C 2.324 1.141 -1.543", "Si 0.664 0.660 -0.825", "C -0.672 1.916 -0.443", "O 0.273 -1.033 -0.782", "O 1.217 0.548 0.851", "Si 1.980 -0.477 1.807", "O 1.077 -0.585 3.190", "O 2.148 -1.944 1.076", "O 3.463 0.001 2.328", "F -3.580 -0.604 -0.950", "F -0.051 0.520 -2.607", "O -1.811 -1.633 0.580", "O -2.566 0.292 -2.883", "O -1.625 -0.497 2.839", "H 2.998 0.267 -1.506", "H 2.785 1.925 -0.921", "H 2.275 1.492 -2.583", "H -0.970 2.509 -1.320", "H -0.346 2.598 0.357", "H -1.569 1.389 -0.075", "H 0.058 -1.377 -1.663", "H 1.396 -1.136 3.921", "H 1.536 -2.021 0.315", "H 4.190 0.011 1.687", "H -0.945 -1.421 0.068", "H -1.563 0.374 -2.786", "H -1.766 -1.143 1.496", "H -2.554 -1.232 0.030", "H -3.099 -0.198 -1.849", "H -2.725 -0.288 -3.645", "H -0.656 -0.490 3.041", "H -1.887 0.436 2.797"], "saddle 4": ["C -1.628 0.343 -1.035", "Si -0.945 -1.172 -0.177", "C 0.439 -2.158 -0.953", "O -1.594 -1.638 1.312", "O 0.294 -0.174 0.869", "Si 0.166 0.145 2.477", "O 1.331 1.184 2.934", "O -1.286 0.843 2.812", "O 0.444 -1.186 3.395", "F -2.244 -2.229 -0.968", "F -2.625 -2.608 -3.328", "O 1.960 3.209 1.162", "O 2.003 0.997 -0.377", "O 1.247 1.249 -2.902", "H -0.977 1.221 -0.930", "H -2.612 0.596 -0.605", "H -1.785 0.145 -2.108", "H 0.854 -2.855 -0.206", "H 1.260 -1.496 -1.268", "H 0.108 -2.743 -1.823", "H -2.377 -2.204 1.251", "H 1.532 1.966 2.371", "H -2.051 0.320 2.522", "H -0.139 -1.935 3.195", "H 1.165 0.411 0.220", "H -2.456 -2.444 -2.379", "H 1.274 3.874 0.988", "H 2.771 3.713 1.337", "H 1.720 1.107 -1.334", "H 2.053 1.898 0.037", "H 0.332 0.939 -2.994", "H 1.762 0.682 -3.498"]}, "run_times": ["search by a learned potential (OrbMol-v2) plus a model of solvation (32 atoms): 652 s on 32 vCPUs (AMD EPYC).", "convergence of saddles, with the descents to their ends, by B3LYP-D4 in C-PCM water, in PySCF, 8 runs (32 atoms): 414 to 1,569 s each on 16 vCPUs (AMD EPYC, Intel Xeon).", "relaxation of the lowest candidates by B3LYP-D4 in C-PCM water, in PySCF, 4 runs (32 atoms): 429 to 1,209 s each on 16 vCPUs (AMD EPYC, Intel Xeon).", "vibrations by B3LYP-D4 in C-PCM water, in PySCF, 8 runs (32 atoms): 689 to 1,696 s each on 32 vCPUs (AMD EPYC, Intel Xeon).", "def2-TZVPD single points in PySCF, in four functionals in SMD water, and in ωB97M-V also in C-PCM and a vacuum, 12 runs (32 atoms): 685 to 1,027 s each on 8 vCPUs (AMD EPYC, Intel Xeon).", "search by a learned potential (OrbMol-v2) plus a model of solvation, 3 runs (12 to 19 atoms): 17 to 240 s each on 16 vCPUs (AMD EPYC).", "relaxation of the lowest candidates by B3LYP-D4 in C-PCM water, in PySCF (19 atoms): 268 s on 8 vCPUs (AMD EPYC).", "vibrations by B3LYP-D4 in C-PCM water, in PySCF (19 atoms): 309 s on 16 vCPUs (Intel Xeon).", "relaxation of the lowest candidates by B3LYP-D4 in C-PCM water, in PySCF, 4 runs (2 to 13 atoms): 12 to 132 s each on 4 vCPUs (AMD EPYC).", "vibrations by B3LYP-D4 in C-PCM water, in PySCF, 4 runs (2 to 13 atoms): 7 to 175 s each on 4 vCPUs (AMD EPYC).", "search by a learned potential (OrbMol-v2) plus a model of solvation, 2 runs (2 to 9 atoms): 11 to 208 s each on 4 vCPUs (AMD EPYC).", "def2-TZVPD single points in PySCF, in four functionals in SMD water, and in ωB97M-V also in C-PCM and a vacuum, 5 runs (2 to 19 atoms): 11 to 673 s each on 4 vCPUs (AMD EPYC, Intel Xeon)."]}